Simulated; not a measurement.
{"formula": "NiIrPt6", "space_group": "I4/mmm", "property": "Bader charges", "method": {"name": "r²SCAN, with Bader's analysis of the density", "program": "our DFT code", "known_error": "In our tests on over 100 crystals, our DFT code's and VASP's mean charges of an element differed by 0.01 e in the median, and by about 0.3 e at most, in perchlorates, where our DFT code's match a calculation with all the electrons."}, "notes": ["Sites are numbered by element in the order of the structure's list, and are given only where an element's atoms differ by 0.05 e or more.", "A Bader charge is not an oxidation state: in a salt it's usually smaller, and in an alloy it also counts how the atoms share the space.", "Our own script averages the atoms' charges, and gives any maximum of the density on a bond between two like atoms of a non-metal or metalloid to those atoms.", "Electrons between the atoms, as in an electride, count as an atom's unless the density has a maximum there.", "The values leave out spin–orbit coupling.", "The remaining notes are on the crystal's structure and ground state.", "r²SCAN can give a metal moments that are too large, or that the real one lacks, and can choose the wrong order."], "values": {"mean_charges_e": {"Ni": 0.56, "Ir": 0.05, "Pt": -0.1}, "charges_of_unlike_sites_e": {"Pt1": -0.06, "Pt2": -0.12}, "mean_basin_volumes_Å3": {"Ni": 9.5, "Ir": 15.0, "Pt": 15.5}}, "structure": {"cell": {"a": 3.867, "c": 15.699}, "sites": [["Ni", "2a", 0, 0, 0], ["Ir", "2b", 0, 0, 0.5], ["Pt", "4e", 0, 0, 0.2517], ["Pt", "8g", 0, 0.5, 0.1185]], "relaxed_in": "r²SCAN", "starting_structure": "a calculated one from the Alexandria database"}, "ground_state": {"method": "r²SCAN", "program": "our DFT code", "energy_above_hull_meV_per_atom": 34, "magnetic_order": "ferromagnetic"}, "run_times": {"this_property": ["Our DFT code, r²SCAN single point with Bader charges (8 atoms, 800 k-points, spin-polarised): 2.5 min on 4 vCPUs (AMD EPYC)."]}}